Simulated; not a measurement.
{"formula": "KBa2P5O15", "space_group": "Pc", "property": "dielectric response", "method": {"name": "r²SCAN perturbation theory, at 0 K", "program": "dft", "known_error": "In our tests against measurements, in r²SCAN, electronic permittivities of main-group and closed-shell compounds were typically 4% too high (65 crystals), and static ones under 20 were 4% off (85, mostly measured at room temperature)."}, "notes": ["The indices and the reflectance, at normal incidence, hold well below the gap and above the vibrations, and the polarisability is by Clausius and Mossotti's relation. A single permittivity is a mean over directions, and the single index and the reflectance follow from the mean electronic permittivity. The principal indices are listed lowest first, and the birefringence is their spread.", "Tensors have x along a and y in the plane of a and b, and a Born tensor is that of the atom at its site's listed position, with a row for each direction of the field. An element's sites are numbered in the structure's order.", "The listed frequencies are harmonic, at Γ and transverse, with each degenerate set given once. Stability away from Γ wasn't calculated.", "The static permittivity is for a cell that keeps its shape, so it leaves out any part from a piezoelectric strain.", "The remaining notes are on the crystal's structure and ground state.", "The gap in r²SCAN is typically 20 to 30% too narrow, by our tests."], "structure": {"cell": {"a": 8.651, "b": 7.33, "c": 13.798, "beta": 128.36}, "sites": [["K", "2a", 0, 0.1435, 0.0025], ["Ba", "2a", 0.1784, 0.336, 0.3782], ["Ba", "2a", 0.5906, 0.3711, 0.2899], ["P", "2a", 0.091, 0.3999, 0.6072], ["P", "2a", 0.3821, 0.1611, 0.9825], ["P", "2a", 0.4149, 0.8465, 0.2823], ["P", "2a", 0.7582, 0.3464, 0.6189], ["P", "2a", 0.8024, 0.0477, 0.1854], ["O", "2a", 0.1966, 0.4483, 0.1984], ["O", "2a", 0.2381, 0.2337, 0.6443], ["O", "2a", 0.2753, 0.0048, 0.4737], ["O", "2a", 0.3237, 0.2132, 0.8508], ["O", "2a", 0.3558, 0.3296, 0.0324], ["O", "2a", 0.4159, 0.0475, 0.2714], ["O", "2a", 0.5743, 0.3544, 0.4882], ["O", "2a", 0.5945, 0.2641, 0.8328], ["O", "2a", 0.6101, 0.1166, 0.0546], ["O", "2a", 0.7609, 0.166, 0.6845], ["O", "2a", 0.8145, 0.1231, 0.2905], ["O", "2a", 0.8112, 0.5, 0.7049], ["O", "2a", 0.9367, 0.3012, 0.6159], ["O", "2a", 0.9699, 0.0834, 0.1843], ["O", "2a", 0.9908, 0.4439, 0.4748]], "relaxed_in": "r²SCAN", "starting_structure": "a measured one from the Crystallography Open Database"}, "values": {"static_permittivity": 7.05, "electronic_permittivity": 2.5, "ionic_permittivity": 4.54, "refractive_index": 1.58, "principal_refractive_indices": [1.573, 1.586, 1.588], "birefringence": 0.015, "reflectance_below_the_gap": 0.051, "electronic_polarisability_Å3_per_formula_unit": 27.3, "static_permittivity_tensor": [[7.02, 0, 0.3], [0, 6.7, 0], [0.3, 0, 7.42]], "electronic_permittivity_tensor": [[2.49, 0, 0.02], [0, 2.52, 0], [0.02, 0, 2.5]], "born_charges_e": [{"site": "K", "mean": 1.23, "tensor": [[1.3, -0.04, -0.06], [-0.06, 1.15, -0.01], [0, 0.02, 1.24]]}, {"site": "Ba1", "mean": 2.72, "tensor": [[2.68, 0.08, 0.19], [0.06, 2.82, -0.09], [0.11, 0.02, 2.65]]}, {"site": "Ba2", "mean": 2.71, "tensor": [[2.81, -0.22, -0.09], [-0.06, 2.76, 0.15], [-0.12, 0.18, 2.56]]}, {"site": "P1", "mean": 3.5, "tensor": [[3.6, 0.33, -0.07], [-0.03, 3.25, 0.08], [0.33, -0.35, 3.65]]}, {"site": "P2", "mean": 3.49, "tensor": [[3.49, 0.12, -0.37], [-0.05, 3.38, 0.01], [0.21, 0.06, 3.59]]}, {"site": "P3", "mean": 3.41, "tensor": [[3.4, 0.27, 0.32], [-0.22, 3.43, 0.35], [-0.44, -0.07, 3.41]]}, {"site": "P4", "mean": 3.55, "tensor": [[3.49, -0.22, 0.1], [0.37, 3.78, -0.16], [0.19, 0.16, 3.39]]}, {"site": "P5", "mean": 3.47, "tensor": [[3.13, -0.46, 0.49], [0.14, 3.81, 0.02], [0.39, 0.18, 3.47]]}, {"site": "O1", "mean": -1.57, "tensor": [[-1.4, 0.1, -0.03], [0.04, -1.62, 0.62], [-0.01, 0.41, -1.68]]}, {"site": "O2", "mean": -1.73, "tensor": [[-1.38, 0.69, -0.54], [0.55, -1.76, 0.71], [-0.52, 0.81, -2.04]]}, {"site": "O3", "mean": -1.52, "tensor": [[-1.4, 0.53, -0.05], [0.37, -2.03, 0.25], [-0.12, 0.31, -1.12]]}, {"site": "O4", "mean": -1.74, "tensor": [[-1.89, 0.13, 0.92], [-0.04, -1.03, 0.23], [1.19, 0.06, -2.31]]}, {"site": "O5", "mean": -1.57, "tensor": [[-1.28, 0.39, 0.24], [0.33, -1.9, -0.24], [0.14, -0.28, -1.53]]}, {"site": "O6", "mean": -1.49, "tensor": [[-1.17, -0.38, -0.02], [-0.18, -2.27, 0.06], [0.09, 0.1, -1.04]]}, {"site": "O7", "mean": -1.58, "tensor": [[-1.49, -0.01, -0.39], [0, -1.09, 0.1], [-0.31, -0.02, -2.15]]}, {"site": "O8", "mean": -1.46, "tensor": [[-1.56, -0.5, -0.29], [-0.42, -1.73, -0.04], [-0.13, -0.1, -1.11]]}, {"site": "O9", "mean": -1.76, "tensor": [[-1.83, 0.43, -1.03], [0.42, -1.12, 0.53], [-1.15, 0.46, -2.34]]}, {"site": "O10", "mean": -1.77, "tensor": [[-0.98, -0.35, 0.11], [-0.09, -3.25, 0.6], [0.02, 0.47, -1.07]]}, {"site": "O11", "mean": -1.57, "tensor": [[-1.63, 0.34, 0.2], [0.35, -1.47, -0.33], [0.33, -0.37, -1.6]]}, {"site": "O12", "mean": -1.53, "tensor": [[-1.33, 0.2, 0.08], [0.09, -1.71, -0.65], [-0.03, -0.55, -1.54]]}, {"site": "O13", "mean": -1.79, "tensor": [[-3.35, -0.37, 0.08], [-0.4, -1.06, -0.02], [-0.09, -0.01, -0.98]]}, {"site": "O14", "mean": -1.42, "tensor": [[-1.75, -0.12, -0.02], [-0.24, -1.28, -0.18], [-0.18, -0.21, -1.23]]}, {"site": "O15", "mean": -1.59, "tensor": [[-1.46, -0.02, 0.22], [-0.02, -1.07, 0.09], [0.08, 0.06, -2.23]]}], "infrared_active_frequencies_cm-1": [48, 54, 55, 59, 64, 66, 67, 69, 71, 75, 79, 80, 86, 86, 86, 90, 92, 94, 99, 102, 103, 105, 106, 113, 116, 118, 123, 123, 127, 128, 133, 135, 136, 140, 149, 150, 157, 160, 160, 165, 167, 174, 174, 179, 182, 202, 206, 240, 247, 265, 265, 268, 273, 294, 298, 305, 314, 325, 327, 328, 336, 343, 356, 359, 365, 373, 390, 410, 421, 430, 430, 438, 447, 454, 455, 466, 468, 470, 483, 485, 487, 498, 498, 502, 516, 518, 527, 533, 536, 540, 540, 555, 561, 579, 584, 654, 655, 680, 687, 703, 728, 740, 760, 768, 777, 889, 906, 945, 965, 981, 1009, 1044, 1056, 1064, 1068, 1073, 1079, 1086, 1094, 1101, 1115, 1126, 1143, 1146, 1156, 1227, 1230, 1232, 1233, 1248, 1258, 1259, 1270, 1274, 1288], "permittivity_that_each_adds": [0.06, 0.0, 0.18, 0.0, 0.09, 0.09, 0.04, 0.19, 0.0, 0.01, 0.2, 0.02, 0.0, 0.03, 0.05, 0.08, 0.16, 0.04, 0.07, 0.01, 0.34, 0.08, 0.01, 0.23, 0.35, 0.05, 0.0, 0.03, 0.02, 0.0, 0.01, 0.07, 0.1, 0.01, 0.01, 0.08, 0.13, 0.12, 0.0, 0.04, 0.18, 0.0, 0.16, 0.03, 0.0, 0.01, 0.02, 0.0, 0.0, 0.0, 0.0, 0.0, 0.0, 0.0, 0.0, 0.0, 0.0, 0.0, 0.0, 0.01, 0.0, 0.0, 0.02, 0.0, 0.0, 0.01, 0.0, 0.0, 0.04, 0.04, 0.02, 0.0, 0.02, 0.0, 0.02, 0.06, 0.01, 0.01, 0.04, 0.03, 0.0, 0.03, 0.0, 0.02, 0.0, 0.0, 0.0, 0.04, 0.01, 0.06, 0.08, 0.03, 0.0, 0.02, 0.0, 0.0, 0.0, 0.0, 0.01, 0.03, 0.0, 0.0, 0.01, 0.0, 0.0, 0.07, 0.01, 0.04, 0.02, 0.05, 0.03, 0.01, 0.0, 0.0, 0.02, 0.01, 0.04, 0.0, 0.0, 0.01, 0.01, 0.0, 0.0, 0.0, 0.0, 0.03, 0.0, 0.02, 0.0, 0.01, 0.02, 0.01, 0.0, 0.02, 0.0], "other_optical_frequencies_cm-1": [], "highest_polar_longitudinal_frequency_cm-1": 1309}, "ground_state": {"method": "r²SCAN", "program": "dft", "energy_above_hull_meV_per_atom": 6, "magnetic_order": "none"}, "notes_on_the_results": {"notes": ["Of the 4.54 that the ions add to the mean permittivity, 0.35 comes from the vibration at 116 cm⁻¹ (kinetic energy 37% O, 37% Ba, 14% P and 12% K). The lowest vibration that adds 0.1 or more is at 55 cm⁻¹ (51% Ba, 28% O and 12% P), and adds 0.18. The polar vibrations' mean frequency, weighted by what each adds and taken over inverse squares, is 109 cm⁻¹. That leaves out those under 55 cm⁻¹, which together add only 0.06.", "The lowest optical vibration's kinetic energy is 41% Ba, 40% O and 12% P, and the highest one's 54% O and 46% P."]}, "run_times": {"this_property": ["r²SCAN DFPT Γ-point phonons, permittivity and Born charges with their ground state (46 atoms, 18 k-points, further k-points of its own for the field's response): 4.6 min on 16 vCPUs (AMD EPYC)."]}}